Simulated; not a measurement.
{"formula": "Y6C2Te3S", "space_group": "C2/m", "property": "relaxed structure and formation energy", "method": {"name": "r²SCAN", "program": "dft", "known_error": "On compounds other than oxides and halides in our tests, it missed measured formation enthalpies by 0.06 eV per atom and volumes by 1.6% on average. Its competing phases and elements may have used any of our builds. Put on one zero, their energies agreed within 0.13 meV per atom in nine of ten, but about one magnetic run in fifty ended in another state."}, "notes": ["A learned potential took the relaxation's first steps, and DFT finished it. No distortion of lower symmetry was looked for, except any that an order of spins or orbitals brings, so the crystal may be unstable against one.", "The values with spin–orbit coupling rest on a further run, with no atom moved. All the others leave it out.", "The hull is built from a list of measured and predicted phases of these elements, in the same method. Most of those were relaxed by a learned potential and then loosely by DFT, which in a few left the potential's cell as it was.", "In our tests the cohesive energies of 22 transition metals missed by 0.4 eV per atom on average, and a compound carries its elements' errors in proportion.", "The states at the Fermi level are averaged over about 0.1 eV.", "A label such as Y1 counts that element's sites, in the structure's order.", "The formation energy is relative to hcp Y (ferromagnetic in r²SCAN, unlike the real metal; the moments lower that metal by about 40 meV per Y atom), graphite, trigonal Te and orthorhombic S₈.", "Our list of phases has no other structure of this formula, so none was compared."], "values": {"formation_energy_eV_per_atom": -1.4, "energy_above_hull_meV_per_atom": 2, "cohesive_energy_eV_per_atom": 5.54, "band_gap_eV": 0.0, "states_at_fermi_level_per_eV_per_atom": 0.34, "unenhanced_sommerfeld_coefficient_mJ_per_K2_per_mol_of_atoms": 0.8, "density_g_per_cm3": 5.78, "volume_Å3_per_atom": 23.28, "magnetic_order": "none", "formation_energy_with_spin_orbit_eV_per_atom": -1.396, "band_gap_with_spin_orbit_eV": 0.0, "states_at_fermi_level_with_spin_orbit_per_eV_per_atom": 0.34, "dimensions_of_bonding": 3, "is_polar": false, "nearest_neighbours_Å": {"Y–C": 2.57, "Y–S": 2.78, "Y–Te": 3.0}, "neighbours": {"Y1": "2 C at 2.57 Å, 1 S at 2.78 Å, 3 Te (1 at 3.00 and 2 at 3.14 Å) and 3 Y (1 at 3.31 and 2 at 3.64 Å) [YC₂STe₃ octahedron, angles 74 to 100°]", "Y2": "2 C at 2.57 and 2.58 Å, 1 S at 2.80 Å, 3 Te (1 at 3.03 and 2 at 3.17 Å) and 3 Y (1 at 3.34, 1 at 3.64 and 1 at 3.66 Å) [YC₂STe₃ octahedron, angles 76 to 99°]", "C": "6 Y (4 at 2.57 and 2 at 2.58 Å)", "Te1": "6 Y (2 at 3.00 and 4 at 3.17 Å)", "Te2": "6 Y (2 at 3.03, 2 at 3.14 and 2 at 3.17 Å)", "S": "6 Y (2 at 2.78 and 4 at 2.80 Å)"}, "lowest_mixture_of_other_formulas": [{"formula": "Y6CTe5", "space_group": "C2/m", "share_of_atoms": 0.5, "formation_energy_eV_per_atom": -1.414, "structure_is_from": "Alexandria"}, {"formula": "Y2CS", "space_group": "R-3m", "share_of_atoms": 0.333, "formation_energy_eV_per_atom": -1.54, "structure_is_from": "Alexandria"}, {"formula": "Y2CTe", "space_group": "P6_3/mmc", "share_of_atoms": 0.167, "formation_energy_eV_per_atom": -1.092, "structure_is_from": "OQMD"}], "energy_above_that_mixture_meV_per_atom": 2}, "structure": {"cell": {"a": 6.808, "b": 11.785, "c": 7.323, "beta": 108.07}, "sites": [["Y", "4i", 0.2063, 0, 0.1925], ["Y", "8j", 0.2446, 0.3208, 0.1962], ["C", "4g", 0, 0.1675, 0], ["Te", "2c", 0, 0, 0.5], ["Te", "4h", 0, 0.3399, 0.5], ["S", "2b", 0, 0.5, 0]], "relaxed_in": "r²SCAN", "before_relaxation": {"source": "a calculated one from the Alexandria database", "space_group": "C2/m", "cell": {"a": 6.808, "b": 11.792, "c": 7.347, "beta": 107.96}, "sites": [["Y", "4i", 0.2061, 0, 0.1919], ["Y", "8j", 0.2446, 0.3207, 0.1961], ["C", "4g", 0, 0.1673, 0], ["Te", "2c", 0, 0, 0.5], ["Te", "4h", 0, 0.3403, 0.5], ["S", "2b", 0, 0.5, 0]]}}, "notes_on_the_results": {"notes": ["Through its 2 C, 3 Te and 1 S, each Y shares edges with 12 Y, and corners with 6 Y (Y–C/S/Te–Y 172 to 180°).", "The relaxed crystal is itself among the listed phases, one from Alexandria.", "No lower state came from starting with parallel spins."]}, "run_times": {"relaxation_and_ground_state": ["The learned potential PET-MAD, first guess at the structure, which DFT may not use (12 atoms): 9 s on 4 vCPUs (AMD EPYC).", "r²SCAN single point, 2 runs (12 atoms): 14 s (5×5×5 k-mesh, light settings) and 22 s (32 k-points, spin-polarised) on 4 vCPUs (AMD EPYC).", "r²SCAN single point, 3 runs (12 atoms): from 8 s (5×5×5 k-mesh, spin-polarised, light settings) to 13 s (360 k-points) on 16 vCPUs (AMD EPYC), summing to 31 s.", "r²SCAN relaxation (12 atoms, 160 k-points, 6 steps): 16 s on 16 vCPUs (AMD EPYC).", "r²SCAN single point with band energies (12 atoms, 180 k-points, bands at 227 k-points): 16 s on 16 vCPUs (AMD EPYC).", "r²SCAN single point with density of states (12 atoms, 84 k-points, 672-point k-mesh for the density of states): 17 s on 16 vCPUs (AMD EPYC).", "r²SCAN+SOC single point with density of states (12 atoms, 84 k-points, 672-point k-mesh for the density of states): 48 s on 16 vCPUs (AMD EPYC).", "Together these used 37 vCPU-minutes."]}}